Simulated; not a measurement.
{"formula": "SrGeO3", "space_group": "C2/c", "property": "phonon spectrum", "method": {"name": "harmonic phonons by finite displacements in r²SCAN", "program": "The DFT code for the forces and phonopy 4.13 for the interpolation, with our own scripts for the force constants and sums", "known_error": "In our tests of r²SCAN on insulators without moments, the highest optical frequency at Γ, without any longitudinal shift, was typically 1.3% from the measured one (91 crystals) and the entropy at 298 K 1.2% (62), with nine in ten within about 6 and 4%, but one soft polar mode was 30% too low."}, "notes": ["The force constants are from frozen waves at 6 distinct wavevectors, on a superlattice that is at least 14 Å across.", "The LO–TO splitting is from Born charges and ε∞ found by perturbation theory with r²SCAN.", "The sums over the modes are given whether or not the crystal survives to each temperature, and leave out anharmonicity and thermal expansion.", "An instability between the calculated wavevectors could be missed, as could a weak one to a uniform strain.", "The Debye temperature is that of a Debye spectrum with the same mean frequency, and can lie far from the usual one, which rests on the sound waves.", "The dispersion's lines are in the reciprocal axes of the conventional cell, and run from Γ up to the wave that doubles the primitive cell. A point with * is interpolated, which is least sure for the lowest branches, and can make a real mode imaginary. At ζ = 0 the longitudinal modes have their shift for that direction.", "Wavevectors q are in the reciprocal axes of the conventional cell.", "The remaining notes are on the crystal's structure and ground state.", "The gap in r²SCAN is typically 20 to 30% too narrow, by our tests."], "structure": {"cell": {"a": 12.563, "b": 7.273, "c": 11.265, "beta": 111.34}, "sites": [["Sr", "4c", 0.25, 0.25, 0], ["Sr", "8f", 0.0858, 0.2437, 0.4993], ["Ge", "4e", 0, 0.8433, 0.25], ["Ge", "8f", 0.1295, 0.4525, 0.2464], ["O", "4e", 0, 0.3505, 0.25], ["O", "8f", 0.0506, 0.0612, 0.899], ["O", "8f", 0.1161, 0.3011, 0.7486], ["O", "8f", 0.1252, 0.4067, 0.0951], ["O", "8f", 0.2277, 0.4038, 0.3944]], "relaxed_in": "r²SCAN", "starting_structure": "a measured one from the Crystallography Open Database"}, "values": {"has_imaginary_modes": false, "highest_frequency_cm-1": 895, "optical_frequencies_at_gamma_cm-1": [80, 86, 93, 100, 101, 101, 102, 111, 111, 114, 114, 116, 122, 124, 126, 126, 138, 141, 145, 146, 148, 150, 152, 156, 157, 159, 160, 160, 166, 183, 183, 194, 196, 197, 199, 199, 206, 253, 256, 261, 263, 266, 271, 275, 277, 277, 284, 293, 294, 302, 308, 309, 312, 318, 321, 344, 345, 370, 371, 387, 387, 397, 430, 465, 467, 491, 491, 495, 495, 731, 736, 739, 740, 757, 757, 807, 811, 815, 825, 833, 833, 835, 843, 844, 845, 846, 895], "frequencies_at_zone_boundary_cm-1": {"q = (0, 0, 1/2)": [53, 53, 54, 54, 88, 88, 97, 97, 102, 102, 105, 105, 113, 113, 115, 115, 124, 124, 130, 130, 136, 136, 148, 148, 150, 150, 154, 154, 156, 156, 170, 170, 195, 195, 198, 198, 200, 200, 223, 223, 254, 254, 262, 262, 265, 265, 274, 274, 287, 287, 291, 291, 302, 302, 310, 310, 327, 327, 345, 345, 362, 362, 392, 392, 430, 430, 466, 466, 489, 489, 496, 496, 733, 733, 740, 740, 757, 757, 809, 809, 828, 828, 834, 834, 843, 843, 846, 846, 894, 894], "q = (1, 0, 0)": [61, 66, 69, 70, 73, 88, 91, 98, 99, 101, 101, 106, 111, 111, 113, 118, 120, 124, 126, 126, 132, 145, 146, 150, 156, 157, 158, 160, 163, 164, 167, 170, 174, 177, 188, 193, 194, 200, 205, 208, 241, 243, 262, 262, 274, 282, 284, 286, 289, 290, 296, 297, 297, 302, 319, 322, 323, 328, 349, 351, 362, 378, 382, 383, 413, 431, 466, 469, 494, 497, 504, 507, 731, 736, 750, 754, 756, 756, 802, 815, 825, 828, 836, 842, 847, 848, 848, 853, 854, 859], "q = (1, 0, 1/2)": [63, 63, 78, 78, 81, 81, 90, 90, 93, 93, 104, 104, 113, 113, 115, 115, 124, 124, 131, 131, 142, 142, 146, 146, 153, 153, 160, 160, 165, 165, 170, 170, 174, 174, 191, 191, 192, 192, 206, 206, 243, 243, 262, 262, 279, 279, 286, 286, 291, 291, 295, 295, 299, 299, 322, 322, 325, 325, 353, 353, 365, 365, 380, 380, 426, 426, 468, 468, 498, 498, 504, 504, 732, 732, 756, 756, 759, 759, 808, 808, 824, 824, 833, 833, 847, 847, 851, 851, 860, 860], "q = (1/2, 1/2, 1/2)": [63, 67, 67, 75, 80, 83, 87, 88, 97, 99, 105, 107, 108, 113, 113, 120, 123, 123, 125, 128, 137, 139, 140, 144, 152, 157, 161, 162, 164, 167, 170, 170, 175, 184, 187, 191, 199, 201, 202, 206, 239, 246, 258, 267, 277, 280, 282, 287, 290, 292, 295, 297, 298, 302, 312, 323, 323, 334, 350, 354, 360, 371, 371, 387, 423, 432, 468, 468, 493, 498, 504, 505, 735, 735, 743, 755, 756, 757, 807, 813, 829, 831, 834, 835, 845, 846, 849, 853, 859, 860], "q = (1/2, 1/2, 0)": [64, 69, 70, 71, 83, 88, 89, 93, 95, 96, 106, 107, 108, 109, 111, 115, 121, 122, 126, 137, 141, 145, 148, 149, 152, 152, 156, 157, 162, 162, 170, 172, 175, 179, 186, 189, 198, 201, 202, 207, 240, 246, 257, 268, 274, 283, 285, 286, 288, 292, 296, 298, 301, 301, 316, 323, 323, 325, 345, 355, 371, 376, 379, 384, 406, 436, 467, 469, 493, 498, 501, 509, 727, 733, 750, 756, 756, 770, 804, 812, 824, 829, 833, 838, 841, 845, 849, 854, 855, 866]}, "dispersion_cm-1": {"(ζ, 0, 0)": {"ζ = 0": [0, 0, 0, 80, 86, 93, 100, 101, 101, 102, 111, 111, 114, 116, 118, 122, 124, 126, 129, 138, 142, 145, 146, 148, 150, 152, 156, 159, 159, 160, 161, 174, 183, 188, 195, 196, 197, 199, 199, 206, 253, 256, 261, 263, 271, 275, 275, 277, 280, 284, 293, 294, 308, 309, 312, 318, 321, 344, 345, 356, 370, 371, 387, 388, 403, 430, 465, 467, 491, 495, 495, 513, 735, 739, 741, 757, 757, 765, 807, 811, 825, 833, 833, 835, 837, 843, 845, 846, 855, 895], "ζ = 1/2*": [41, 42, 71, 78, 80, 85, 85, 93, 100, 102, 107, 109, 112, 114, 115, 121, 124, 124, 125, 135, 137, 139, 148, 149, 154, 155, 155, 159, 160, 164, 167, 174, 177, 185, 193, 193, 195, 196, 204, 206, 251, 253, 258, 258, 271, 275, 283, 284, 287, 290, 295, 296, 300, 302, 313, 323, 326, 336, 344, 356, 363, 377, 382, 385, 409, 431, 466, 468, 492, 495, 500, 510, 732, 739, 742, 756, 757, 762, 805, 813, 824, 830, 836, 838, 840, 846, 847, 847, 855, 882], "ζ = 1": [61, 66, 69, 70, 73, 88, 91, 98, 99, 101, 101, 106, 111, 111, 113, 118, 120, 124, 126, 126, 132, 145, 146, 150, 156, 157, 158, 160, 163, 164, 167, 170, 174, 177, 188, 193, 194, 200, 205, 208, 241, 243, 262, 262, 274, 282, 284, 286, 289, 290, 296, 297, 297, 302, 319, 322, 323, 328, 349, 351, 362, 378, 382, 383, 413, 431, 466, 469, 494, 497, 504, 507, 731, 736, 750, 754, 756, 756, 802, 815, 825, 828, 836, 842, 847, 848, 848, 853, 854, 859]}, "(0, ζ, 0)": {"ζ = 0": [0, 0, 0, 80, 86, 93, 100, 101, 102, 106, 111, 111, 114, 116, 117, 122, 124, 125, 127, 139, 141, 145, 146, 149, 150, 152, 156, 157, 159, 160, 166, 172, 183, 183, 194, 196, 197, 199, 199, 206, 253, 256, 261, 263, 266, 275, 277, 277, 284, 293, 294, 295, 302, 309, 309, 312, 321, 343, 345, 364, 371, 379, 387, 387, 397, 430, 465, 467, 491, 491, 495, 519, 731, 735, 739, 757, 757, 795, 807, 812, 815, 827, 833, 833, 835, 843, 844, 845, 854, 895], "ζ = 1/2*": [55, 70, 77, 80, 81, 81, 87, 96, 96, 100, 104, 105, 106, 111, 112, 116, 117, 117, 126, 136, 142, 145, 147, 151, 153, 154, 158, 159, 160, 166, 168, 174, 176, 178, 182, 194, 195, 200, 201, 207, 237, 248, 257, 271, 274, 278, 286, 287, 292, 294, 294, 295, 300, 300, 311, 321, 325, 329, 344, 361, 361, 379, 382, 384, 404, 436, 467, 469, 493, 496, 502, 510, 731, 733, 745, 756, 757, 774, 804, 812, 818, 834, 835, 838, 841, 846, 847, 850, 853, 868], "ζ = 1": [61, 66, 69, 70, 73, 88, 91, 98, 99, 101, 101, 106, 111, 111, 113, 118, 120, 124, 126, 126, 132, 145, 146, 150, 156, 157, 158, 160, 163, 164, 167, 170, 174, 177, 188, 193, 194, 200, 205, 208, 241, 243, 262, 262, 274, 282, 284, 286, 289, 290, 296, 297, 297, 302, 319, 322, 323, 328, 349, 351, 362, 378, 382, 383, 413, 431, 466, 469, 494, 497, 504, 507, 731, 736, 750, 754, 756, 756, 802, 815, 825, 828, 836, 842, 847, 848, 848, 853, 854, 859]}, "(0, 0, ζ)": {"ζ = 0": [0, 0, 0, 80, 86, 93, 100, 101, 101, 102, 111, 111, 114, 114, 116, 122, 124, 126, 126, 138, 141, 145, 146, 148, 150, 152, 156, 157, 159, 159, 160, 168, 183, 192, 196, 197, 199, 199, 206, 240, 253, 256, 261, 263, 266, 271, 275, 277, 277, 284, 293, 294, 302, 309, 309, 312, 318, 321, 344, 345, 370, 371, 387, 387, 429, 430, 465, 467, 491, 491, 495, 495, 731, 735, 739, 741, 757, 757, 807, 811, 825, 833, 833, 833, 843, 844, 845, 846, 893, 895], "ζ = 1/4*": [28, 28, 45, 73, 75, 95, 97, 100, 102, 104, 109, 112, 113, 115, 116, 123, 123, 127, 127, 129, 138, 140, 145, 147, 149, 151, 152, 156, 157, 160, 161, 173, 194, 194, 197, 198, 198, 199, 207, 236, 253, 255, 262, 262, 265, 269, 274, 275, 282, 285, 292, 293, 303, 304, 307, 313, 317, 330, 344, 345, 359, 375, 383, 393, 429, 430, 465, 467, 489, 492, 494, 496, 732, 734, 739, 741, 757, 757, 808, 811, 826, 831, 833, 834, 843, 843, 846, 846, 894, 894], "ζ = 1/2": [53, 53, 54, 54, 88, 88, 97, 97, 102, 102, 105, 105, 113, 113, 115, 115, 124, 124, 130, 130, 136, 136, 148, 148, 150, 150, 154, 154, 156, 156, 170, 170, 195, 195, 198, 198, 200, 200, 223, 223, 254, 254, 262, 262, 265, 265, 274, 274, 287, 287, 291, 291, 302, 302, 310, 310, 327, 327, 345, 345, 362, 362, 392, 392, 430, 430, 466, 466, 489, 489, 496, 496, 733, 733, 740, 740, 757, 757, 809, 809, 828, 828, 834, 834, 843, 843, 846, 846, 894, 894]}}, "density_of_states": {"bin_width_cm-1": 50, "percent_of_modes": [1, 9, 17, 15, 4, 13, 7, 5, 2, 5, 2, 0, 0, 0, 3, 3, 11, 3]}, "mean_frequency_cm-1": 346, "mean_frequency_by_element_cm-1": {"Sr": 132, "Ge": 296, "O": 433}, "debye_temperature_of_the_mean_frequency_K": 663, "widest_gap_cm-1": 208, "branch_groups": [{"branches": 66, "range_cm-1": [0, 436], "kinetic_energy_percent": {"O": 51, "Sr": 27, "Ge": 21}}, {"branches": 2, "range_cm-1": [465, 469], "kinetic_energy_percent": {"O": 96}}, {"branches": 4, "range_cm-1": [489, 519], "kinetic_energy_percent": {"O": 61, "Ge": 39}}, {"branches": 6, "range_cm-1": [727, 795], "kinetic_energy_percent": {"O": 90}}, {"branches": 12, "range_cm-1": [802, 895], "kinetic_energy_percent": {"O": 87, "Ge": 13}}], "zero_point_energy_meV_per_atom": 64.3, "vibrational_free_energy_meV_per_atom": {"50 K": 64, "100 K": 62, "200 K": 50, "298 K": 30, "600 K": -66, "1000 K": -249}, "vibrational_entropy_J_per_K_mol_atoms": {"50 K": 1.8, "100 K": 6.6, "200 K": 15.7, "298 K": 22.7, "600 K": 37.7, "1000 K": 49.8}, "isochoric_heat_capacity_J_per_K_mol_atoms": {"50 K": 4.1, "100 K": 9.9, "200 K": 16.1, "298 K": 19.3, "600 K": 23.0, "1000 K": 24.2}, "isochoric_specific_heat_at_298_K_J_per_g_K": 0.463, "mean_on_site_force_constant_N_per_m": {"Sr": 106, "Ge": 600, "O": 241}, "rms_displacement_along_one_axis_at_298_K_Å": {"Sr": 0.088, "Ge": 0.077, "O": 0.104}, "rms_displacement_along_one_axis_at_0_K_Å": {"Sr": 0.041, "Ge": 0.037, "O": 0.062}, "rms_displacement_by_axis_at_298_K_Å": {"Sr": {"a": 0.09, "b": 0.091, "c": 0.085}, "Ge": {"a": 0.081, "b": 0.081, "c": 0.072}, "O": {"a": 0.106, "b": 0.106, "c": 0.099}}}, "ground_state": {"method": "r²SCAN", "program": "dft", "energy_above_hull_meV_per_atom": 0, "magnetic_order": "none"}, "notes_on_the_results": {"notes": ["The optical frequencies at Γ are without the shift of the longitudinal modes, which takes none above the highest.", "The zone's boundary is listed only where a wave doubles the cell. The softest mode there has 50% of its kinetic energy on Sr, 30% on Ge and 20% on O, and moves the atoms mostly along b. Sr moves furthest."]}, "run_times": {"this_property": ["r²SCAN single point (30 atoms, 24 k-points): 16 s on 4 vCPUs (AMD EPYC).", "r²SCAN single point, 215 runs: from 8 s (30 atoms, 24 k-points) to 28 s (60 atoms, 12 k-points) on 16 vCPUs (AMD EPYC), summing to 62 min.", "r²SCAN DFPT permittivity and Born charges with their ground state (30 atoms, 24 k-points, further k-points of its own for the field's response): 25 s on 16 vCPUs (AMD EPYC).", "phonopy, phonon spectrum and thermal properties from given force constants (30 atoms): 10 s on 4 vCPUs (AMD EPYC).", "phonopy, phonon density of states from given force constants (30 atoms): 7 s on 4 vCPUs (Intel Xeon).", "phonopy, phonon dispersion from given force constants (30 atoms): 2 s on 4 vCPUs (Intel Xeon).", "Together these used 17 vCPU-hours."]}}